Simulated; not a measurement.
{"formula": "Nb3VMo8", "space_group": "Immm", "property": "relaxed structure and formation energy", "method": {"name": "r²SCAN", "program": "dft", "known_error": "On alloys and other crystals with few anions or none in our tests, it missed measured formation enthalpies by 0.05 eV per atom and volumes by 1.5% on average. Its competing phases and elements may have used any of our builds. Put on one zero, their energies agreed within 0.13 meV per atom in nine of ten, but about one magnetic run in fifty ended in another state."}, "notes": ["A learned potential took the relaxation's first steps, and DFT finished it. No distortion of lower symmetry was looked for, except any that an order of spins or orbitals brings, so the crystal may be unstable against one.", "The hull is built from a list of measured and predicted phases of these elements, in the same method. Most of those were relaxed by a learned potential and then loosely by DFT, which in a few left the potential's cell as it was.", "In our tests the cohesive energies of 22 transition metals missed by 0.4 eV per atom on average, and a compound carries its elements' errors in proportion.", "The states at the Fermi level are averaged over about 0.1 eV.", "A label such as Nb1 counts that element's sites, in the structure's order.", "The formation energy is relative to bcc Nb, bcc V and bcc Mo.", "Our list of phases has no other structure of this formula, so none was compared."], "values": {"formation_energy_eV_per_atom": -0.107, "energy_above_hull_meV_per_atom": 11, "cohesive_energy_eV_per_atom": 5.86, "band_gap_eV": 0.0, "states_at_fermi_level_per_eV_per_atom": 0.47, "unenhanced_sommerfeld_coefficient_mJ_per_K2_per_mol_of_atoms": 1.11, "density_g_per_cm3": 9.51, "volume_Å3_per_atom": 15.97, "magnetic_order": "none", "dimensions_of_bonding": 3, "is_polar": false, "nearest_neighbours_Å": {"Mo–Mo": 2.69, "Nb–Mo": 2.73, "V–Mo": 2.74}, "neighbours": {"Nb1": "10 Mo (8 at 2.78 and 2 at 3.18 Å) and 4 Nb at 3.18 Å", "Nb2": "10 Mo (8 at 2.73 to 2.80 and 2 at 3.16 Å), 2 V at 3.15 Å and 2 Nb at 3.18 Å", "V": "10 Mo (4 at 2.74, 4 at 2.75 and 2 at 3.13 Å) and 4 Nb at 3.15 Å", "Mo1": "9 Mo (4 at 2.71 to 2.75 and 5 at 3.15 to 3.20 Å), 3 Nb (2 at 2.73 and 1 at 3.18 Å) and 2 V at 2.75 Å", "Mo2": "9 Mo (4 at 2.69 to 2.71 and 5 at 3.18 to 3.29 Å), 4 Nb (2 at 2.78 and 2 at 2.80 Å) and 1 V at 3.13 Å", "Mo3": "9 Mo (4 at 2.69 to 2.75 and 5 at 3.15 to 3.23 Å), 1 V at 2.74 Å and 4 Nb (2 at 2.76, 1 at 2.78 and 1 at 3.16 Å)"}, "lowest_mixture_of_other_formulas": [{"formula": "NbMo2", "space_group": "I4/mmm", "share_of_atoms": 0.75, "formation_energy_eV_per_atom": -0.114, "structure_is_from": "OQMD"}, {"formula": "VMo2", "space_group": "I4/mmm", "share_of_atoms": 0.25, "formation_energy_eV_per_atom": -0.131, "structure_is_from": "Alexandria"}], "energy_above_that_mixture_meV_per_atom": 11}, "structure": {"cell": {"a": 4.477, "b": 8.964, "c": 9.548}, "sites": [["Nb", "2a", 0, 0, 0], ["Nb", "4h", 0, 0.2473, 0.5], ["V", "2d", 0.5, 0, 0.5], ["Mo", "4i", 0, 0, 0.3326], ["Mo", "4j", 0.5, 0, 0.1721], ["Mo", "8l", 0, 0.2526, 0.1691]], "relaxed_in": "r²SCAN", "before_relaxation": {"source": "a calculated one from the Alexandria database", "space_group": "Immm", "cell": {"a": 4.511, "b": 8.986, "c": 9.604}, "sites": [["Nb", "2a", 0, 0, 0], ["Nb", "4h", 0, 0.2475, 0.5], ["V", "2d", 0.5, 0, 0.5], ["Mo", "4i", 0, 0, 0.3325], ["Mo", "4j", 0.5, 0, 0.1722], ["Mo", "8l", 0, 0.2527, 0.1691]]}}, "notes_on_the_results": {"notes": ["The relaxed crystal is itself among the listed phases, one from Alexandria.", "No lower state came from starting with parallel or opposed spins."]}, "run_times": {"relaxation_and_ground_state": ["The learned potential PET-OMat, first guess at the structure, which DFT may not use (12 atoms): 11 s on 4 vCPUs (AMD EPYC).", "r²SCAN single point, 6 runs (12 atoms): from 12 s (160 k-points, light settings) to 22 s (160 k-points, spin-polarised, light settings) on 4 vCPUs (AMD EPYC), summing to 1.7 min.", "r²SCAN single point, 4 runs: from 11 s (12 atoms, 540 k-points) to 26 s (24 atoms, 80 k-points, spin-polarised, light settings) on 16 vCPUs (AMD EPYC), summing to 80 s.", "r²SCAN relaxation, 2 runs (12 atoms): 15 s (288 k-points, 5 steps) and 19 s (540 k-points, 4 steps) on 16 vCPUs (AMD EPYC).", "r²SCAN single point with band energies (12 atoms, 288 k-points, bands at 192 k-points): 13 s on 16 vCPUs (AMD EPYC).", "Together these used 41 vCPU-minutes."]}}